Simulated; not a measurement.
{"formula": "KMnBr4", "space_group": "P-1", "property": "magnetic ordering temperature, exchange couplings and magnons", "method": {"name": "r²SCAN+U+rVV10 (U = 1.7 eV on Mn) fit to collinear orders' energies, with a classical Monte Carlo", "program": "The DFT code and UppASD 6.0.2", "known_error": "On oxides and fluorides with a U it was mostly too low, and came within a quarter of the measured ordering temperature for 7 of 9 in our first test but only 1 of 11 in a second, where it gave 0.1 to 2 times the measured one, and it was far too high for a ferromagnetic iodide."}, "notes": ["These values belong to the calculated collinear order, which may well not be the real one, and another order would have others.", "The couplings are from the energies of collinear orders, with the relaxed crystal held. 14 runs were made, in cells of up to 48 atoms. The k-meshes have 16 to 30 points.", "The Curie–Weiss temperature is much rougher than an ordering temperature, and can have the wrong sign where couplings compete.", "With the same couplings, quantum spins S would have mean-field and Curie–Weiss temperatures (S + 1)/S times as large as these classical ones.", "With a U the couplings and magnons may still be too strong. Classical spins order too low, which can hide that in the temperature.", "The remaining notes are on the crystal's structure and ground state.", "In our tests on five chlorides and bromides, the gap in r²SCAN with a U was up to 1.5 eV too narrow.", "r²SCAN+U+rVV10 can choose the wrong magnetic order, or give one to a crystal that really has none.", "With a U, an order of the d orbitals can distort a crystal far more than it really does."], "caution": "Some of these results are doubtful; see the notes after them.", "values": {"neel_temperature_K": null}, "structure": {"cell": {"a": 6.664, "b": 7.582, "c": 8.276, "alpha": 99.39, "beta": 102.71, "gamma": 112.91}, "sites": [["K", "2i", 0.2316, 0.1224, 0.345], ["Mn", "2i", 0.3271, 0.5938, 0.1162], ["Br", "2i", 0.0104, 0.7448, 0.0105], ["Br", "2i", 0.2523, 0.583, 0.3933], ["Br", "2i", 0.3673, 0.0623, 0.7478], ["Br", "2i", 0.3887, 0.5859, 0.8289]], "relaxed_in": "r²SCAN+U+rVV10 (U = 1.7 eV on Mn)", "starting_structure": "a calculated one from the Alexandria database"}, "ground_state": {"method": "r²SCAN+U+rVV10", "program": "dft", "energy_above_hull_meV_per_atom": 67, "magnetic_order": "antiferromagnetic", "kind_of_order_is_decided_in_this_method": false}, "notes_on_the_results": {"notes": ["The fit is too poor for any of the figures below to be given as a value. Such a misfit comes from couplings of more than two spins, from orbitals that are filled differently in different orders, or from longer couplings than could be fitted.", "They are fitted to E = −Σ J e·e over pairs of unit vectors, so a positive J favours parallel spins. There are 7 couplings, out to 7.6 Å, which take in those of longer bonds. Of the couplings, 5 are too small to tell from none, and taken as none. The fit misses the energies by 2.1 meV per spin, where those energies span 9.3 meV per spin. The spins are Mn 4.0 μB, by the orders' net moments.", "The chief couplings in meV, each with the first atom's number of such neighbours and how their spins lie: Mn–Mn −2.30 (1 at 3.83 Å, opposed), +1.30 (2 at 7.58 Å, parallel).", "All of one atom's couplings add up to: Mn +4.91 meV. In such a sum each counts as positive where it favours this order. In the model, parallel spins lie 2.3 meV per spin above this order, with the structure held.", "In the model this order is stable against every small turn, so no spiral, canting or other order lies lower.", "In a classical Monte Carlo (UppASD) it orders at 0.85 K, against 19 K in mean field. Its couplings of over a twentieth of the strongest join the spins only into chains. The Monte Carlo's figure then rests on what little holds the order together, and on the shape of the sample that was simulated, so it isn't given as a value. Whether and where the real crystal orders would also depend on quantum fluctuations and on the anisotropy, which is left out. The Curie–Weiss temperature is +1.2 K for these classical spins.", "Magnons, by UppASD's linear spin-wave theory without anisotropy: their band is 3.6 meV wide, and long waves travel at 1.4 km/s in the fastest direction. The long waves' speed in the slowest direction couldn't be settled.", "The remaining notes are on the crystal's structure and ground state.", "The crystal's relaxation began in space group C2/c with 12 atoms in the primitive cell, and didn't keep that symmetry.", "The magnetic order is undecided, since the lowest states are too close to rank with confidence.", "The gap depends on the order: in r²SCAN+U+rVV10 and on the same k-points, another state, with a net moment of 4.0 μB per formula unit, has a gap that is 0.21 eV narrower."]}, "run_times": {"this_property": ["r²SCAN+U+rVV10 single point, 14 runs (spin-polarised): from 10 s (24 atoms, 30 k-points) to 69 s (48 atoms, 18 k-points) on 16 vCPUs, summing to 6.8 min.", "UppASD, classical Heisenberg Monte Carlo temperature scan with the model's ground state and spin waves (4 spins and 6 couplings per cell, supercells of some thousands of spins): 21 s on 16 vCPUs (AMD EPYC).", "Together these used 1.9 vCPU-hours."]}}